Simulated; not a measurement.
{"what": "Modifying a surface, as before an etch: added Cl, on bare Al(100)", "coverage": "4 Cl atoms in the cell, which is 3.1 per nm², or 1/4 for each (1×1) cell of the unreconstructed face", "series": "The coverage changes, through 1, 4, 8, 12, 16 and 24 in the cell.", "method": "Plane-wave PAW DFT in our DFT code, with a smooth cutoff centred on 570 eV, a Γ-centred 3×3 mesh, a dipole correction, and Gaussian smearing of 0.2 eV, extrapolated to zero. Slabs and gases were relaxed in r²SCAN+rVV10. RPBE and rev-vdW-DF2 are single points on the r²SCAN+rVV10 structures and lattice, and of those only rev-vdW-DF2 has dispersion. The cell keeps the untreated lattice, so a modified layer can be strained. Energies have no zero-point, thermal or spin–orbit terms, and none is a barrier. Each slab's energy had a search for lower electronic states, spin-polarised ones included. Each gas is the lowest of a few shapes, in each functional's own lowest spin, which needn't be the measured ground state.", "starting_surface": "Al₈₀, over 127.3 Å². The slab was cut from the bulk crystal, with 5 atomic layers. The lowest 2 are held at the bulk's places.", "search": "Basin hopping with short anneals, on the learned potentials PET-MAD-XS and PET-MAD-S (1.6), which have no spin, tried 8,114 structures, with the added atoms on the surface, in its bonds and beneath it. From the lowest, 200 more were tried on another learned potential. The lowest structures with other added elements were also tried here, first on a learned potential. The surface's own atoms could move, but none was added or lost. A structure didn't count if a molecule had come off, if two like added atoms had bonded, if one lay among the held atoms, or if it stood over 6 Å above the starting top. DFT calculated 21 of them and relaxed 13, with PET-MAD-S choosing the optimiser's steps. DFT ranked them without spin, apart from the few that had a search for lower states. The lowest in this cell needn't be the real surface's form, nor one that it can reach.", "known_errors": "This kind's check against measurements passed for structures, and missed for energies and levels. In r²SCAN+rVV10, 25 bond lengths of adatoms on metals, Si and Ge were off by a mean 1.3% (0.03 Å), and the commonest site was right in all 30 layers, though for I on Ni(100) the lowest structure was a rebuilt one, and not the measured overlayer. It overbound H, O, Cl and I on metals by a mean 12% of the bond to the free atom (0.41 eV in 14 cases, against a mark of 8%), and by 28% in the four with a halogen. On those 14, rev-vdW-DF2 erred by 12% and RPBE by 5%. They take the lowest calculated coverage, which can be below the measured one. In r²SCAN+rVV10, eight changes of a work function, ionisation energy or electron affinity were off by a mean 38% (0.51 eV, against a mark of 25%), and 11 of 12 measured signs were right. The largest error was 87% (2.6 eV), for O on diamond, where the search found a rebuilt layer that the real surface needn't have. Against nine measured enthalpies of reactions among main-group gases, the bare electronic energies were off by a mean 2% (0.16 eV) in r²SCAN+rVV10, 8% in RPBE, 5% in rev-vdW-DF2 and 2% in HSE06. Against four of tungsten's fluorides, which also lack spin–orbit coupling, r²SCAN+rVV10 overbound by a mean 7% (0.9 eV). Removal energies haven't been checked against measurements, and aren't etch rates. They can jump by several eV between coverages, with how well the hole heals. Of about 1,600 whose remaining atoms another calculation also reached, a fifth were over 10% lower with the rest in its lowest known form. RPBE's removal energies can be far below the others'. In one test each on Si, TiN and HfO₂, relaxing the slabs in RPBE at its own volume raised them by 1, 5 and 19% (up to 0.65 eV), which closed under a fifth of that difference. A second search, twice as hard and from another seed, ended over 0.05 eV a cell above or below the first in 3 of 78 plain overlayers, and in 33 of 76 rebuilt layers. Those 33 differed by a median 3% of the mean reaction energy (0.04 eV), and four by over 10%. On the same structures and one k-point, VASP differed from our DFT code by a mean 0.7% in both 173 reaction energies (0.01 eV) and 100 removal energies (0.03 eV). Lower structures can still have been missed. A rebuilt layer's shift of levels depends on the structure that its search ended in, which all the methods share. In 76 such layers a second search moved it by a mean 22% (0.24 eV) in r²SCAN+rVV10, and by up to 2 eV, with a change of sign. It moved 78 plain overlayers' shifts by a mean 4%, and seven of those by 0.05 to 0.5 eV.", "lowest_structure_in_r²SCAN+rVV10": "Back bonds broken in the cell: 14. Added atoms that lie beneath a neighbour: 0. Atoms other than H, N, O, S and halogens that lie over 1.2 Å from the starting places that they best match: 2 Al (up to 4.7 Å; 2 lifted by over 1.5 Å, and at most 2.0). New bonds among the surface's own atoms: 3 Al–Al.", "reaction_energies_eV (negative is downhill)": [{"reaction": "1/2 Cl₂(g) → Cl(surface)", "mean_from_the_starting_surface": {"r²SCAN+rVV10": -2.36, "RPBE": -1.96, "rev-vdW-DF2": -2.21}, "methods_on_its_sign": "they agree", "mean_from_1_to_4_in_the_cell": {"r²SCAN+rVV10": -2.41, "RPBE": -2.03, "rev-vdW-DF2": -2.26}}, {"reaction": "Cl(g) → Cl(surface)", "mean_from_the_starting_surface": {"r²SCAN+rVV10": -3.67, "RPBE": -3.25, "rev-vdW-DF2": -3.63}, "methods_on_its_sign": "they agree"}, {"reaction": "HCl(g) → Cl(surface) + 1/2 H₂(g)", "mean_from_the_starting_surface": {"r²SCAN+rVV10": -1.4, "RPBE": -1.05, "rev-vdW-DF2": -1.35}, "methods_on_its_sign": "they agree"}], "taking_off_an_atom": {"about": "The energy to take one atom of the surface into the gas, alone or with ligands from within 5 Å. PET-MAD-S ranked up to 12 unlike atoms that have enough within that reach, mostly with only their own and the nearest others, and DFT relaxed what the easiest of those left behind. That had no further search, so each value is an upper bound on its reaction's energy in this cell. A lone atom was taken from a modified site. Bonds and moves are net changes, since a like atom can drop into the hole. Only these products were tried.", "from_this_surface": [{"leaves_as": "AlCl(g)", "its_unpaired_electrons_in_r²SCAN+rVV10": 0, "energy_eV": {"r²SCAN+rVV10": 2.3, "RPBE": 1.48, "rev-vdW-DF2": 1.84}, "methods_on_the_sign": "they agree", "bonds_cut": {"Al–Al": 1, "Al–Cl": 2}, "net_bonds_gained_by_the_rest": {"Al–Cl": 1}, "its_ligands": "It had 1 of its 1 ligand already.", "atoms_tried": 12, "largest_move_of_the_rest_Å": 1.32}, {"leaves_as": "AlCl₃(g)", "its_unpaired_electrons_in_r²SCAN+rVV10": 0, "energy_eV": {"r²SCAN+rVV10": 1.66, "RPBE": 0.72, "rev-vdW-DF2": 1.55}, "methods_on_the_sign": "they agree", "bonds_cut": {"Al–Al": 1, "Al–Cl": 2}, "its_ligands": "It had 3 of its 3 ligands already.", "atoms_tried": 2, "largest_move_of_the_rest_Å": 0.15, "with_the_rest_in_its_lowest_known_form": {"about": "Another calculation reached a lower structure of the remaining atoms, by taking Al off the surface with added Cl (1 in the cell). Getting there from this one may take several hops, which weren't calculated.", "energy_eV": {"r²SCAN+rVV10": 1.44, "RPBE": 0.6, "rev-vdW-DF2": 1.33}}}], "from_the_starting_surface": [{"leaves_as": "Al(g)", "its_unpaired_electrons_in_r²SCAN+rVV10": 1, "energy_eV": {"r²SCAN+rVV10": 4.15, "RPBE": 3.53, "rev-vdW-DF2": 3.69}, "methods_on_the_sign": "they agree", "bonds_cut": {"Al–Al": 8}, "atoms_tried": 1, "largest_move_of_the_rest_Å": 0.09}]}, "the_modified_layer": {"about": "All in r²SCAN+rVV10, as means over each group. For the surface's own atoms, two numbers are the values before and after the modification. Bonds are judged by distance. A back bond joins two of the starting surface's atoms, other than H and terminal groups, and counts as broken once it's 25% longer or another atom has gone into it. ICOHP (more negative for a stronger covalent bond, and not a bond energy) and the bond order ICOBI come from our DFT code's own, still provisional projection, and compare only between bonds of the same elements. Bader's charges are left out where their basins are in doubt. Löwdin's depend on the projection, and show only trends.", "added_atoms": [{"atoms": "2 Cl, bonded to 2 Al", "height_over_those_Å": 1.04, "Löwdin_charge_e": -0.16, "Cl–Al": {"length_Å": 2.35, "range_Å": [2.25, 2.51], "ICOHP_eV": -4.36, "ICOBI": 0.54}}, {"atoms": "2 Cl, bonded to 1 Al", "height_over_those_Å": 1.99, "Löwdin_charge_e": -0.27, "Cl–Al": {"length_Å": 2.1, "ICOHP_eV": -7.29, "ICOBI": 0.95}}], "lowest_and_highest_added_atom_over_the_starting_top_Å": [2.04, 3.91], "mean_distance_to_the_nearest_like_added_atom_Å": {"Cl": 3.99}, "the_surface's_atoms": [{"atoms": "2 Al, bonded to 1 Cl of the added atoms", "rise_Å": -0.03, "Bader_charge_e": [0.0, null], "change_of_Löwdin_charge_e": 0.18, "back_bonds_an_atom": {"before": 8.0, "kept": 6.5, "broken": 1.5}, "kept_back_bonds": {"to": "Al", "length_Å": [2.844, 2.823], "ICOHP_eV": [-1.94, -2.12], "ICOBI": [0.304, 0.331]}}, {"atoms": "1 lifted Al, bonded to 1 Cl of the added atoms", "rise_Å": 1.63, "Bader_charge_e": [0.0, null], "change_of_Löwdin_charge_e": 0.34, "back_bonds_an_atom": {"before": 8.0, "kept": 1.0, "broken": 7.0, "new": {"Al": 3.0}}, "kept_back_bonds": {"to": "Al", "length_Å": [2.82, 2.649], "ICOHP_eV": [-2.58, -3.1], "ICOBI": [0.39, 0.515]}}, {"atoms": "1 lifted Al, bonded to 3 Cl of the added atoms", "rise_Å": 2.03, "Bader_charge_e": [0.0, null], "change_of_Löwdin_charge_e": 0.66, "back_bonds_an_atom": {"before": 8.0, "kept": 1.0, "broken": 7.0}, "kept_back_bonds": {"to": "Al", "length_Å": [2.82, 2.534], "ICOHP_eV": [-2.58, -4.71], "ICOBI": [0.39, 0.756]}}], "broken_back_bonds_in_the_cell": 14}, "levels_eV": {"work_function_before_and_after": {"r²SCAN+rVV10": [4.42, 5.19], "RPBE": [4.24, 5.03], "rev-vdW-DF2": [4.44, 5.24]}, "its_change": {"r²SCAN+rVV10": 0.77, "RPBE": 0.79, "rev-vdW-DF2": 0.8}}, "other_structures": {"others_that_r²SCAN+rVV10_relaxed_to_within_0.01_to_0.2_eV_a_cell": 5, "some_with_other_sites_or_bonds (which needn't be the next lowest)": [{"r²SCAN+rVV10_energy_above_this_one_eV_a_cell": 0.16, "added_atoms": "3 Cl bonded to 2 Al; 1 Cl bonded to 1 Al. Broken bonds of the surface's own: 7. New ones: 3."}, {"r²SCAN+rVV10_energy_above_this_one_eV_a_cell": 0.26, "added_atoms": "2 Cl bonded to 2 Al, with at least one of those over 0.6 Å above it; 1 Cl bonded to 1 Al; 1 Cl bonded to 1 Al, with at least one of those over 0.6 Å above it. Broken bonds of the surface's own: 8."}, {"r²SCAN+rVV10_energy_above_this_one_eV_a_cell": 0.51, "added_atoms": "4 Cl bonded to 2 Al. Broken bonds of the surface's own: 0."}]}, "structure": {"about": "Relaxed in r²SCAN+rVV10, in Cartesian Å, and without its 48 deepest atoms.", "cell": [[11.281, 0.0, 0.0], [0.0, 11.281, 0.0], [0.0, 0.0, 27.0]], "added": ["Cl 9.84 7.26 13.97", "Cl 5.68 2.80 13.78", "Cl 11.16 9.94 12.10", "Cl 7.70 9.28 12.10"], "others": ["Al 9.74 8.20 12.09", "Al 5.65 2.83 11.68", "Al 1.38 9.86 10.09", "Al 1.39 4.24 10.06", "Al 4.18 9.85 10.06", "Al 4.18 4.31 10.04", "Al 9.88 4.19 10.03", "Al 1.39 1.44 10.03", "Al 4.17 1.38 10.03", "Al 9.89 1.48 10.01", "Al 7.11 1.37 10.01", "Al 4.19 7.08 10.01", "Al 1.46 7.03 10.00", "Al 6.97 9.90 9.97", "Al 7.11 4.23 9.96", "Al 9.94 6.94 9.90", "Al 8.46 8.46 8.09", "Al 11.28 11.28 8.06", "Al 8.50 11.27 8.05", "Al 5.65 5.66 8.05", "Al 5.63 8.46 8.04", "Al 0.02 8.48 8.03", "Al 5.62 2.82 8.00", "Al 2.81 2.82 8.00", "Al 8.45 5.64 8.00", "Al 5.60 0.03 7.98", "Al 0.01 2.84 7.98", "Al 2.81 11.28 7.98", "Al 0.03 5.62 7.97", "Al 2.84 8.46 7.97", "Al 8.47 2.81 7.97", "Al 2.80 5.64 7.97"]}, "run_times": ["r²SCAN+rVV10 relaxation of the starting surface in our DFT code, with other functionals' single points (80 atoms): 483 s on 16 vCPUs (AMD EPYC).", "r²SCAN+rVV10 relaxations of a gas in our DFT code, with other functionals' single points, 7 runs (1 to 4 atoms): 29 to 1,029 s each on 8 vCPUs (AMD EPYC).", "relaxations with the treatment undone, on the learned potential PET-MAD-S (1.6): 32 s on 32 vCPUs (AMD EPYC 9755).", "r²SCAN+rVV10 relaxations of the surfaces that products leave behind, in our DFT code, with other functionals' single points, 2 runs (79 to 80 atoms): 446 to 986 s each on 32 vCPUs (Intel Xeon).", "basin hopping on the learned potentials PET-MAD-XS and PET-MAD-S (1.6), 2 runs (84 atoms): 874 to 1,322 s each on 16 vCPUs (AMD EPYC).", "random changes to structures, with no calculation: 7 s on 4 vCPUs (Intel Xeon).", "relaxations with a learned potential, and not DFT, 3 runs (84 atoms): 1 to 14 s each on one shared H100.", "r²SCAN+rVV10 relaxations of a coverage's candidates in our DFT code, with other functionals' single points, 2 runs (84 atoms): 329 to 1,915 s each on 32 vCPUs (AMD EPYC, Intel Xeon)."]}